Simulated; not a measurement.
{"formula": "Mg4In3", "space_group": "P6_3/m", "property": "relaxed structure and formation energy", "method": {"name": "r²SCAN", "program": "dft", "known_error": "On alloys and other crystals with few anions or none in our tests, it missed measured formation enthalpies by 0.05 eV per atom and volumes by 1.5% on average. Its competing phases and elements may have used any of our builds. Put on one zero, their energies agreed within 0.13 meV per atom in nine of ten, but about one magnetic run in fifty ended in another state."}, "notes": ["A learned potential took the relaxation's first steps, and DFT finished it. No distortion of lower symmetry was looked for, except any that an order of spins or orbitals brings, so the crystal may be unstable against one.", "The hull is built from a list of measured and predicted phases of these elements, in the same method. Most of those were relaxed by a learned potential and then loosely by DFT, which in a few left the potential's cell as it was.", "The states at the Fermi level are averaged over about 0.1 eV.", "A label such as Mg1 counts that element's sites, in the structure's order.", "The formation energy is relative to hcp Mg and tetragonal In."], "values": {"formation_energy_eV_per_atom": -0.089, "energy_above_hull_meV_per_atom": 44, "cohesive_energy_eV_per_atom": 2.09, "band_gap_eV": 0.0, "states_at_fermi_level_per_eV_per_atom": 0.42, "unenhanced_sommerfeld_coefficient_mJ_per_K2_per_mol_of_atoms": 1.0, "density_g_per_cm3": 4.56, "volume_Å3_per_atom": 23.0, "magnetic_order": "none", "dimensions_of_bonding": 3, "is_polar": false, "nearest_neighbours_Å": {"Mg–In": 3.06}, "neighbours": {"Mg1": "9 In (3 at 3.16 and 6 at 3.24 Å) and 3 Mg at 3.24 Å [anticuboctahedron]", "Mg2": "5 In at 3.06 to 3.23 Å and 7 Mg (2 at 3.18, 4 at 3.19 and 1 at 3.24 Å) [anticuboctahedron]", "In": "8 Mg at 3.06 to 3.24 Å and 4 In (2 at 3.21 and 2 at 3.33 Å) [anticuboctahedron]"}, "lowest_mixture_of_other_formulas": [{"formula": "MgIn", "space_group": "P4/mmm", "share_of_atoms": 0.571, "formation_energy_eV_per_atom": -0.136, "structure_is_from": "the Materials Project"}, {"formula": "Mg2In", "space_group": "P-62m", "share_of_atoms": 0.429, "formation_energy_eV_per_atom": -0.13, "structure_is_from": "the Materials Project"}], "energy_above_that_mixture_meV_per_atom": 44}, "structure": {"cell": {"a": 8.453, "c": 5.204}, "sites": [["Mg", "2c", "1/3", "2/3", 0.25], ["Mg", "6h", 0.037, 0.2336, 0.25], ["In", "6h", 0.4626, 0.3749, 0.25]], "relaxed_in": "r²SCAN", "before_relaxation": {"source": "a calculated one from the Open Quantum Materials Database", "space_group": "P6_3/m", "cell": {"a": 8.471, "c": 5.228}, "sites": [["Mg", "2c", "1/3", "2/3", 0.25], ["Mg", "6h", 0.0401, 0.2325, 0.25], ["In", "6h", 0.4625, 0.374, 0.25]]}}, "notes_on_the_results": {"notes": ["Another structure of this formula, one from Alexandria in space group Immm, lies 36 meV per atom below the crystal. That structure has a formation energy of −0.125 eV per atom and 22.7 Å³ per atom, and is listed with 7 atoms in its primitive cell. On its own mesh of k-points, that structure's gap is zero in r²SCAN.", "No moments survive from a start with parallel spins."]}, "run_times": {"relaxation_and_ground_state": ["The learned potential PET-MAD, first guess at the structure, which DFT may not use (14 atoms): 15 s on 4 vCPUs (AMD EPYC).", "r²SCAN single point, 2 runs (14 atoms): 17 s (45 k-points, spin-polarised) and 24 s (175 k-points, light settings) on 4 vCPUs (Intel Xeon).", "r²SCAN single point, 2 runs (14 atoms): 8 s (175 k-points, spin-polarised, light settings) and 12 s (360 k-points) on 16 vCPUs (Intel Xeon).", "r²SCAN relaxation, 2 runs (14 atoms, 5 steps): 7 s (175 k-points) and 30 s (360 k-points) on 16 vCPUs (Intel Xeon).", "r²SCAN single point with band energies (14 atoms, 200 k-points, bands at 108 k-points): 9 s on 16 vCPUs (AMD EPYC).", "Together these used 21 vCPU-minutes."]}}